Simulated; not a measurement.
{"formula": "RbLuSe2", "space_group": "P6_3/mmc", "property": "relaxed structure and formation energy", "method": {"name": "r²SCAN+rVV10", "program": "dft"}, "notes": ["A learned potential took the relaxation's first steps, and DFT finished it. No distortion of lower symmetry was looked for, except any that an order of spins or orbitals brings, so the crystal may be unstable against one.", "The hull is built from a list of measured and predicted phases of these elements, in the same method. Most of those were relaxed by a learned potential and then loosely by DFT, which in a few left the potential's cell as it was.", "The formation energy is relative to bcc Rb, hcp Lu (ferromagnetic in r²SCAN+rVV10, unlike the real metal; the moments lower that metal by about 25 meV per Lu atom) and trigonal Se.", "The gap in r²SCAN+rVV10 is typically 20 to 30% too narrow, by our tests."], "values": {"formation_energy_eV_per_atom": -1.969, "energy_above_hull_meV_per_atom": 0, "cohesive_energy_eV_per_atom": 4.68, "band_gap_eV": 2.3, "gap_is_direct": false, "least_direct_gap_eV": 3.14, "density_g_per_cm3": 6.02, "volume_Å3_per_atom": 28.84, "magnetic_order": "none", "dimensions_of_bonding": 3, "is_polar": false, "nearest_neighbours_Å": {"Lu–Se": 2.82, "Rb–Se": 3.38}, "neighbours": {"Rb": "6 Se at 3.38 Å [RbSe₆ trigonal prism]", "Lu": "6 Se at 2.82 Å [LuSe₆ octahedron, angles 87 to 93°]", "Se": "3 Lu at 2.82 Å and 3 Rb at 3.38 Å"}, "lowest_mixture_of_other_formulas": [{"formula": "Lu2Se3", "space_group": "Fddd", "share_of_atoms": 0.625, "formation_energy_eV_per_atom": -2.095, "structure_is_from": "the Materials Project"}, {"formula": "Rb2Se", "space_group": "Pnma", "share_of_atoms": 0.375, "formation_energy_eV_per_atom": -1.264, "structure_is_by_analogy": true}], "energy_above_that_mixture_meV_per_atom": -186}, "measured": ["Measured on RbLuSe2 (R-3m): volume 29.06 Å³/atom (153 K, diffraction)."], "structure": {"cell": {"a": 4.109, "c": 15.779}, "sites": [["Rb", "2c", "1/3", "2/3", 0.25], ["Lu", "2a", 0, 0, 0], ["Se", "4f", "1/3", "2/3", 0.5971]], "relaxed_in": "r²SCAN+rVV10", "before_relaxation": {"source": "a calculated one from the Alexandria database", "space_group": "P6_3/mmc", "cell": {"a": 4.16, "c": 15.972}, "sites": [["Rb", "2c", "1/3", "2/3", 0.25], ["Lu", "2a", 0, 0, 0], ["Se", "4f", "1/3", "2/3", 0.596]]}}, "notes_on_the_results": {"notes": ["Through its 6 Se, Lu shares edges with 6 Lu. That count leaves out Rb.", "The Rb₂Se in the mixture lies 3 meV per atom below a measured form, which is in space group Fm-3m (COD 1535077).", "Another structure of this formula, a measured one (COD 4318778) in space group R-3m, lies 1 meV per atom below the crystal, which counts as a tie, and has nearly the same volume.", "No moments survive from a start with parallel spins.", "The band gap is indirect, from Γ to M. The least direct gap lies at Γ."], "on_the_method": {"known_error": "On compounds with a large volume per atom in our tests, it missed measured formation enthalpies by 0.06 eV per atom and volumes by 1.7% on average. Its competing phases and elements may have used any of our builds. Put on one zero, their energies agreed within 0.13 meV per atom in nine of ten, but about one magnetic run in fifty ended in another state."}}, "run_times": {"relaxation_and_ground_state": ["The learned potential PET-MAD, first guess at the structure, which DFT may not use (8 atoms): 12 s on 4 vCPUs (AMD EPYC).", "r²SCAN+rVV10 single point, 2 runs (8 atoms): 17 s (243 k-points) and 23 s (72 k-points, spin-polarised) on 4 vCPUs (Intel Xeon).", "r²SCAN+rVV10 relaxation (8 atoms, 72 k-points, 4 steps): 23 s on 4 vCPUs (Intel Xeon).", "r²SCAN+rVV10 single point with band energies, 2 runs (8 atoms, 72 k-points): 16 s (bands at 8 k-points) and 19 s (bands at 47 k-points) on 4 vCPUs (Intel Xeon).", "Together these used 7.3 vCPU-minutes."]}}